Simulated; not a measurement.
{"series": "Fe through openings in monolayer 1T-HfS₂", "what_changes": "the opening", "about": "These values are gathered from the members' own records, and the series may have further members that aren't given here. A pair of members is compared in the methods that have both. The methods disagree on it if two put it in opposite orders, each by more than any stated margin, and it's otherwise too close to tell if one is within that margin. Signs are counted likewise. A percentage is null where the mean size is within the margin. Agreement between methods doesn't show that they're right.", "quantities": [{"quantity": "the barrier for one neutral atom to pass through, from where it lands on the upper face (0 where it falls into the opening; a low one can hide a deep trap, as it leaves out the energy to get away), in eV", "methods_and_checks": ["Plane-wave PAW DFT in our DFT code, on a neutral, free-standing sheet. r²SCAN+rVV10 (in TaS₂ and NbS₂, rev-vdW-DF2) relaxed the minima and paths, which the learned potential PET-MAD-S 1.6 proposed, and the other functionals are single points at its structures. The barriers are unchecked, as we found no measured one for a metal's passage through a known opening. Against related measurements, mostly on supported sheets or bulk crystals, r²SCAN+rVV10 missed two of our marks. Taking a top under the free atom's energy plus 0.3 eV as passable, it gave 4 of 5 reported outcomes (3 of them inferred with DFT's help), but not the only one that was blocked, Au at bilayer silica. For K on graphene it gave a binding 46% (0.46 eV) stronger, and a height just over 7% lower, than those on graphite, against marks of 25% and 7%. It met our marks on 6 bond lengths in graphene's holes (1.2% off on average; 4 are EXAFS fits of N-doped carbon powders) and on adatoms' sites and magnetism (5 of 6 right, but not Co's site). The search can miss a lower path or minimum. A second one, with other random starts and twice the effort, moved 5 of 58 random cases' barriers by over 0.1 eV: one down by 0.4 eV (53%), and four up by 8 to 14%. Another learned potential led DFT to a barrier over 0.1 eV lower in 2 of 27 (by 4 to 5%), and to such a deeper minimum in 1 of 28 (by 7% of its binding). Cells about twice as large moved 10 barriers by 0.05 eV on average (1.5% of their mean, but 45% of the smallest), and their binding energies by up to 7%, though the cases that depend most on the k-mesh weren't among them. In 4 cases VASP, on the same structures, differed by up to 0.02 eV in the barrier (at most 8%) and up to 0.13 eV in the binding energy (29% of that one)."], "members": [{"member": "no defect", "note": "The finer k-mesh moved r²SCAN+rVV10's barrier from 2.94 to 3.21 eV, so it probably depends on the cell's size too.", "r²SCAN+rVV10": 3.21, "HSE06+rVV10": 3.12, "rev-vdW-DF2": 2.92, "RPBE": 2.95}, {"member": "one S vacancy in the upper face", "note": "In r²SCAN+rVV10 the cell's moment is 2 μB at the upper landing and 4 at the top, so the barrier assumes that the spin changes freely on the way.", "r²SCAN+rVV10": 1.51, "HSE06+rVV10": 1.87, "rev-vdW-DF2": 1.35, "RPBE": 1.63}, {"member": "two S vacancies, one in each face and as close as they can be", "r²SCAN+rVV10": 1.59, "HSE06+rVV10": 1.68, "rev-vdW-DF2": 1.3, "RPBE": 1.56}], "agreement": {"margin": 0.1, "all methods": {"on_each_member's_sign": {"agree": 3, "disagree": 0}, "on_each_pair's_order": {"agree": 2, "disagree": 0, "too_close_to_tell": 1}}, "HSE06+rVV10 against r²SCAN+rVV10": {"on_each_member's_sign": {"agree": 3, "disagree": 0}, "on_each_pair's_order": {"agree": 2, "disagree": 0, "too_close_to_tell": 1}, "mean_difference": 0.12, "mean_absolute_difference_as_percent_of_the_mean_size": 8.6, "mean_absolute_difference_in_changes_between_members_as_percent_of_their_mean_size": 26.5}, "rev-vdW-DF2 against r²SCAN+rVV10": {"on_each_member's_sign": {"agree": 3, "disagree": 0}, "on_each_pair's_order": {"agree": 2, "disagree": 0, "too_close_to_tell": 1}, "mean_difference": -0.247, "mean_absolute_difference_as_percent_of_the_mean_size": 11.7, "mean_absolute_difference_in_changes_between_members_as_percent_of_their_mean_size": 7.6}, "RPBE against r²SCAN+rVV10": {"on_each_member's_sign": {"agree": 3, "disagree": 0}, "on_each_pair's_order": {"agree": 2, "disagree": 0, "too_close_to_tell": 1}, "mean_difference": -0.0567, "mean_absolute_difference_as_percent_of_the_mean_size": 6.5, "mean_absolute_difference_in_changes_between_members_as_percent_of_their_mean_size": 22.4}}}, {"quantity": "the atom's binding energy in the deepest minimum that was found at the opening with the sheet's atoms in their places, from the free atom (positive where it binds), in eV", "methods_and_checks": ["Plane-wave PAW DFT in our DFT code, on a neutral, free-standing sheet. r²SCAN+rVV10 (in TaS₂ and NbS₂, rev-vdW-DF2) relaxed the minima and paths, which the learned potential PET-MAD-S 1.6 proposed, and the other functionals are single points at its structures. The barriers are unchecked, as we found no measured one for a metal's passage through a known opening. Against related measurements, mostly on supported sheets or bulk crystals, r²SCAN+rVV10 missed two of our marks. Taking a top under the free atom's energy plus 0.3 eV as passable, it gave 4 of 5 reported outcomes (3 of them inferred with DFT's help), but not the only one that was blocked, Au at bilayer silica. For K on graphene it gave a binding 46% (0.46 eV) stronger, and a height just over 7% lower, than those on graphite, against marks of 25% and 7%. It met our marks on 6 bond lengths in graphene's holes (1.2% off on average; 4 are EXAFS fits of N-doped carbon powders) and on adatoms' sites and magnetism (5 of 6 right, but not Co's site). The search can miss a lower path or minimum. A second one, with other random starts and twice the effort, moved 5 of 58 random cases' barriers by over 0.1 eV: one down by 0.4 eV (53%), and four up by 8 to 14%. Another learned potential led DFT to a barrier over 0.1 eV lower in 2 of 27 (by 4 to 5%), and to such a deeper minimum in 1 of 28 (by 7% of its binding). Cells about twice as large moved 10 barriers by 0.05 eV on average (1.5% of their mean, but 45% of the smallest), and their binding energies by up to 7%, though the cases that depend most on the k-mesh weren't among them. In 4 cases VASP, on the same structures, differed by up to 0.02 eV in the barrier (at most 8%) and up to 0.13 eV in the binding energy (29% of that one)."], "members": [{"member": "no defect", "note": "The finer k-mesh moved r²SCAN+rVV10's barrier from 2.94 to 3.21 eV, so it probably depends on the cell's size too.", "r²SCAN+rVV10": 3.61, "HSE06+rVV10": 2.69, "rev-vdW-DF2": 3.91, "RPBE": 3.21}, {"member": "one S vacancy in the upper face", "r²SCAN+rVV10": 3.84, "HSE06+rVV10": 2.9, "rev-vdW-DF2": 4.03, "RPBE": 3.33}, {"member": "two S vacancies, one in each face and as close as they can be", "r²SCAN+rVV10": 4.24, "HSE06+rVV10": 3.42, "rev-vdW-DF2": 4.31, "RPBE": 3.63}], "agreement": {"margin": 0.1, "all methods": {"on_each_member's_sign": {"agree": 3, "disagree": 0}, "on_each_pair's_order": {"agree": 3, "disagree": 0}}, "HSE06+rVV10 against r²SCAN+rVV10": {"on_each_member's_sign": {"agree": 3, "disagree": 0}, "on_each_pair's_order": {"agree": 3, "disagree": 0}, "mean_difference": -0.893, "mean_absolute_difference_as_percent_of_the_mean_size": 22.9, "mean_absolute_difference_in_changes_between_members_as_percent_of_their_mean_size": 19.0}, "rev-vdW-DF2 against r²SCAN+rVV10": {"on_each_member's_sign": {"agree": 3, "disagree": 0}, "on_each_pair's_order": {"agree": 3, "disagree": 0}, "mean_difference": 0.187, "mean_absolute_difference_as_percent_of_the_mean_size": 4.8, "mean_absolute_difference_in_changes_between_members_as_percent_of_their_mean_size": 36.5}, "RPBE against r²SCAN+rVV10": {"on_each_member's_sign": {"agree": 3, "disagree": 0}, "on_each_pair's_order": {"agree": 3, "disagree": 0}, "mean_difference": -0.507, "mean_absolute_difference_as_percent_of_the_mean_size": 13.0, "mean_absolute_difference_in_changes_between_members_as_percent_of_their_mean_size": 33.3}}}]}